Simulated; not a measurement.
{"formula": "NaYS2", "space_group": "R-3m", "property": "Seebeck coefficient against doping and temperature", "of": {"carriers": "holes"}, "method": {"name": "Boltzmann equation at a constant relaxation time, on r²SCAN's bands with spin–orbit coupling", "program": "The DFT code and BoltzTraP2 26.3.1", "known_error": "In our only tests with gaps over 1 eV in r²SCAN, on three oxides and TiCoSb, whose gaps reach 2.2 eV, it fell short of all 14 measured coefficients, typically by a third."}, "notes": ["BoltzTraP2 interpolated the bands from 258 k-points that symmetry leaves distinct, and misses further points near the edges by about 1 meV.", "Each mass is that of one parabolic band with as many holes and the same conductivity or Seebeck coefficient.", "The values without an axis are for grains of all orientations side by side.", "While one sign of carrier conducts, the coefficient depends on how the relaxation time changes with energy, and not on its length. The second set of values has scattering in proportion to the density of states, which in doped crystals missed measurements by more, nearly always falling short, and sometimes had the wrong sign.", "Doping only moves the Fermi level in the static crystal's bands, which is crude at 10²¹ per cm³. Phonon drag and polarons are left out, and whether the crystal can be so doped or so heated isn't calculated.", "The remaining notes are on the crystal's structure and ground state.", "The gap in r²SCAN is typically 20 to 30% too narrow, by our tests."], "caution": "Some of these results are doubtful; see the notes after them.", "structure": {"cell": {"a": 3.976, "c": 19.862}, "sites": [["Na", "3a", 0, 0, 0], ["Y", "3b", 0, 0, 0.5], ["S", "6c", 0, 0, 0.2428]], "relaxed_in": "r²SCAN", "starting_structure": "a measured one from the Crystallography Open Database"}, "values": {"net_doping_per_cm3": [1e+18, 1e+19, 1e+20, 1e+21], "seebeck_coefficient_microvolt_per_K": {"300 K": [570, 377, 215, 97], "600 K": [719, 521, 329, 156], "900 K": [777, 579, 382, 194]}, "seebeck_coefficient_with_scattering_by_density_of_states_microvolt_per_K": {"300 K": [441, 248, 90, 65], "600 K": [597, 401, 218, 108], "900 K": [686, 488, 297, 140]}, "seebeck_coefficient_by_axis_microvolt_per_K": {"a": {"300 K": [554, 361, 200, 101], "600 K": [714, 517, 326, 161], "900 K": [780, 582, 386, 200]}, "c": {"300 K": [651, 455, 269, 86], "600 K": [732, 534, 336, 142], "900 K": [768, 570, 371, 175]}}, "conductivity_over_relaxation_time_1e18_per_ohm_m_s": {"300 K": [0.023, 0.23, 2.0, 17], "600 K": [0.019, 0.19, 1.8, 17], "900 K": [0.017, 0.17, 1.7, 17]}, "conductivity_over_relaxation_time_by_axis_1e18_per_ohm_m_s": {"a": {"300 K": [0.029, 0.28, 2.4, 19], "600 K": [0.021, 0.21, 2.1, 19], "900 K": [0.02, 0.2, 2.0, 19]}, "c": {"300 K": [0.011, 0.12, 1.3, 15], "600 K": [0.013, 0.13, 1.4, 13], "900 K": [0.013, 0.13, 1.3, 12]}}, "fermi_level_below_the_valence_band_top_eV": {"300 K": [-0.1, -0.03, 0.03, 0.14], "600 K": [-0.27, -0.15, -0.03, 0.12], "900 K": [-0.48, -0.3, -0.12, 0.09]}, "conductivity_mass_in_electron_masses": {"300 K": [1.2, 1.2, 1.4, 1.6], "600 K": [1.5, 1.5, 1.5, 1.6], "900 K": [1.6, 1.6, 1.6, 1.7]}, "seebeck_mass_in_electron_masses": {"300 K": [1.8, 1.9, 2.4, 3.5], "600 K": [2.9, 2.9, 3.0, 3.2], "900 K": [3.0, 3.0, 3.0, 3.0]}, "highest_power_factor_over_relaxation_time_1e10_W_per_m_K2_s": {"300 K": 16, "600 K": 43, "900 K": 64}, "doping_at_that_power_factor_per_cm3": {"300 K": 1e+21, "600 K": 1e+21, "900 K": 1e+21}, "seebeck_coefficient_at_that_power_factor_microvolt_per_K": {"300 K": 99, "600 K": 156, "900 K": 194}, "with_a_coefficient_of_at_least_100_microvolt_per_K": {"highest_power_factor_over_relaxation_time_1e10_W_per_m_K2_s": {"300 K": 16}, "doping_at_that_power_factor_per_cm3": {"300 K": 9e+20}, "seebeck_coefficient_at_that_power_factor_microvolt_per_K": {"300 K": 101}}, "gap_of_these_bands_eV": 2.67}, "ground_state": {"method": "r²SCAN", "program": "dft", "energy_above_hull_meV_per_atom": 0, "magnetic_order": "none"}, "notes_on_the_results": {"notes": ["The bands have a gap of 2.67 eV, against a gap of 2.71 eV without spin–orbit coupling.", "Within 0.3 eV of their top, the valence bands have maxima at Γ (one valley), at Γ (one valley, 0.05 eV lower) and at Γ (one valley, 0.17 eV lower).", "The highest power factor is sought among the dopings of 10¹⁷ to 10²¹ per cm³ that give the coefficient the carriers' own sign, and leave the Fermi level within 0.5 eV of the gap. At 600 and 900 K it is still rising at one of those limits. At 300 K its coefficient is under 100 μV/K in size, so the carriers' own conduction of heat would leave a poor thermoelectric.", "The remaining notes are on the crystal's structure and ground state.", "Learned potentials relaxed some other structures of this formula and put them higher, and DFT didn't calculate them, so one may still be lower."]}, "run_times": {"this_property": ["r²SCAN+SOC single point with band energies, 2 runs (4 atoms, 108 k-points): 12 s (bands at 58 k-points) and 19 s (bands at 84 k-points) on 4 vCPUs (Intel Xeon).", "r²SCAN+SOC single point with band energies (4 atoms, 108 k-points, bands at 156 k-points): 8 s on 16 vCPUs (Intel Xeon).", "BoltzTraP2, band interpolation and Boltzmann transport (4 atoms, 4 bands, 258 irreducible k-points): 5 s on 4 vCPUs (AMD EPYC).", "BoltzTraP2, band interpolation and search for valleys (4 atoms, 4 bands, 258 irreducible k-points): 3 s on 4 vCPUs (AMD EPYC).", "Together these used 4.7 vCPU-minutes."]}}